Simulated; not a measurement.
{"formula": "CaF2", "space_group": "P6_3/mmc", "property": "effective masses", "method": {"name": "r²SCAN without spin–orbit coupling or phonons, as the bare bands' conductivity masses, averaged over each edge's carriers at 300 K", "program": "The DFT code and BoltzTraP2 26.3.1", "known_error": "In our tests against HSE06 with spin–orbit coupling, r²SCAN's mean masses were 8% off for the electrons of 12 semiconductors and 13% off for the holes of nine, which were mostly too light."}, "notes": ["A carrier's mass is the harmonic mean over directions.", "The distance to the next band is the least at one k-point, among the states within 0.1 eV of the edge.", "The remaining notes are on the crystal's structure and ground state.", "The gap of a halide in r²SCAN is typically 25 to 35% too narrow, by our tests."], "values": {"electron_mass_mₑ": 0.65, "electron_masses_by_direction_mₑ": {"in the ab plane": 0.89, "along c": 0.42}, "electron_density_of_states_mass_mₑ": 0.68, "effective_density_of_conduction_states_at_300_K_per_cm3": 1.4e+19, "conduction_bottom_at": "Γ", "distance_to_the_next_conduction_band_eV": 1.14, "hole_mass_mₑ": 2.6, "hole_masses_by_direction_mₑ": {"in the ab plane": 9.2, "along c": 1.1}, "hole_density_of_states_mass_mₑ": 4.0, "effective_density_of_valence_states_at_300_K_per_cm3": 2e+20, "valence_top_at": "Γ", "distance_to_the_next_valence_band_eV": 0.5}, "structure": {"cell": {"a": 3.861, "c": 5.579}, "sites": [["Ca", "2c", "1/3", "2/3", 0.25], ["F", "2a", 0, 0, 0], ["F", "2d", "1/3", "2/3", 0.75]], "relaxed_in": "r²SCAN", "starting_structure": "a calculated one from the Materials Cloud three-dimensional crystals database, as copied in the data set Massive Atomic Diversity"}, "ground_state": {"method": "r²SCAN", "program": "dft", "energy_above_hull_meV_per_atom": 191, "magnetic_order": "none"}, "notes_on_the_results": {"notes": ["The remaining notes are on the crystal's structure and ground state.", "The crystal lies 191 meV per atom above another structure of this formula, a measured one (COD 2300449) in space group Fm-3m."]}, "run_times": {"this_property": ["r²SCAN single point with band energies, 5 runs (6 atoms, 144 k-points): from 4 s (bands at 43 k-points) to 6 s (bands at 320 k-points) on 4 vCPUs (AMD EPYC), summing to 27 s.", "BoltzTraP2, band interpolation and Boltzmann transport (6 atoms, 3 bands, 245 irreducible k-points): 8 s on 4 vCPUs (Intel Xeon).", "Together these used 2.3 vCPU-minutes."]}}